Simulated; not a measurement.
{"formula": "Sc2CoRh", "space_group": "P4/mmm", "property": "optical response and colour of a metal", "method": {"name": "r²SCAN", "program": "dft", "known_error": "In our tests on 21 metals, its reflectance near 633 nm missed the measured one by 4 percentage points in the median, but by 19 to 28 in copper, TiN and AuAl₂, and in an earlier test by 38 in VN."}, "notes": ["The spectrum is that of independent particles, without local fields or spin–orbit coupling. The free electrons' damping isn't calculated, but taken as 0.1 eV. The transitions between bands are smeared by 0.1 eV, and their lifetimes, which would smooth peaks and dips, are left out.", "A reflectance is a flat surface's at normal incidence, and the colour is that of its mirror reflection in daylight. They and ε are means over polarisations. The film is free-standing and has that mean ε, and the sunlight is AM1.5G. The sphere is far smaller than the wavelength, and a value for a range is a mean over photon energy.", "These are the figures of the magnetic order that is given, and can change much with that order. The plasma energy and colour can be far off if the moments are false.", "The lowest plasmon is taken as the first energy at which ε₁ rises through zero with an ε₂ under 2, or under 5 if that zero is sharp. The strongest peak of energy loss can lie far higher. Over 8 eV ε₁ often grazes zero, so the plasmon can be many eV wide, and another zero could have counted. Its energy hasn't been tested against measurement.", "The remaining notes are on the crystal's structure and ground state.", "r²SCAN puts the magnetic metals Cr, Fe and Co too low in energy beside many of their compounds, so one that has been made can seem unstable, most of all where that element is among its competing phases.", "r²SCAN can give a metal moments that are too large, or that the real one lacks, and can choose the wrong order."], "structure": {"cell": {"a": 4.514, "c": 3.165}, "sites": [["Sc", "2e", 0, 0.5, 0.5], ["Co", "1a", 0, 0, 0], ["Rh", "1c", 0.5, 0.5, 0]], "relaxed_in": "r²SCAN", "starting_structure": "a calculated one from the Alexandria database"}, "values": {"unscreened_plasma_energy_of_free_electrons_eV": 3.46, "polarisation_of_plasmon_and_onset": "none, as they are those of the mean ε", "lowest_plasmon_eV": 12.28, "interband_onset_eV": null, "reflectance_percent": {"450 nm": 43, "550 nm": 45, "633 nm": 51, "650 nm": 52}, "permittivity_at_633_nm": {"ε1": -0.99, "ε2": 16}, "interband_ε2": {"0.5 eV": 70, "0.75 eV": 54, "1 eV": 34, "1.25 eV": 21, "1.5 eV": 20, "2 eV": 15, "3 eV": 14, "5 eV": 13}, "plasmonic_quality_−ε1/ε2_at_633_nm": 0.06, "colour_CIELAB": {"L*": 73, "a*": 3, "b*": 2, "C*": 3}, "sunlight_absorbed_by_an_opaque_piece_percent": 45, "daylight_through_a_10_nm_film_percent": 31, "width_of_hyperbolic_range_eV": 0.0, "absorption_of_a_small_sphere_in_water_um2_per_um3": {"400 to 700 nm": 16, "700 to 1350 nm": 6.2}, "mean_interband_ε2_from_800_to_2500_nm": 37}, "ground_state": {"method": "r²SCAN", "program": "dft", "energy_above_hull_meV_per_atom": 3, "magnetic_order": "antiferromagnetic"}, "notes_on_the_results": {"notes": ["The free electrons' plasma energy is 3.46 eV (3.4 across c and 3.5 along c). The mean ε₁ first rises through zero at 1.44 eV, but with an ε₂ of 20 that is too damped to count as a plasmon. The lowest zero that is sharp, or has little loss, is the plasmon at 12.28 eV.", "The mean ε₂ of the transitions between bands is already over 1 at 0.3 eV, the lowest energy that is looked at, so no onset is given. A clear window, in which it stays under 1 just above the plasmon, is looked for only where the plasmon lies under 5 eV.", "At 633 nm, depending on the polarisation, it reflects 54% across c and 45% along c, a contrast of 9 points.", "The absorption of a small sphere of it in water has no strong, clear peak between 0.5 and 5 eV, but rises to 41 μm² per μm³ by 5 eV. The sphere's plasmon needs ε₁ near −3.5 and a small ε₂.", "From 1.24 eV to 1.80 eV, ε₁ is negative for one polarisation and positive for another, and that is the widest of several such stretches. But to count as hyperbolic it has to be larger in size than ε₂ in both, and no such range is 0.05 eV wide. Within that stretch it comes nearest at 1.48 eV, where ε is 4.4 + 23i across c and −7.1 + 14i along c."]}, "run_times": {"this_property": ["r²SCAN single point with independent-particle optics (8 atoms, 640 k-points, 160-point k-mesh for the optics, 137 bands, k·p interpolation between the k-points, spin-polarised): 2.2 min on 4 vCPUs (Intel Xeon)."]}}